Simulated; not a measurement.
{"formula": "Na3NpPu3S8", "space_group": "R-3m", "property": "effective masses", "method": {"name": "r²SCAN+rVV10 without spin–orbit coupling or phonons, as the bare bands' conductivity masses, averaged over each edge's carriers at 300 K", "program": "The DFT code and BoltzTraP2 26.3.1"}, "notes": ["A carrier's mass is the harmonic mean over directions.", "The distance to the next band is the least at one k-point, among the states within 0.1 eV of the edge.", "The masses are averaged over magnetic domains.", "A density-of-states mass is that of one band with both spins which would hold as many carriers.", "The moments are held in their order, which a real crystal may have lost at 300 K. Another order, even of nearly the same energy, can halve or double a heavy mass.", "Values are capped at 50 mₑ. A heavier mass is only rough, and the interpolation's noise can make it far too light.", "In reality an actinide's 5f bands are much changed by spin–orbit coupling and by correlation, which are left out, so the figures for any edge that is made of them are only a rough guide.", "Coordinates of k are in the reciprocal axes of the conventional cell.", "The remaining notes are on the crystal's structure and ground state.", "A partly filled 5f shell has several states in r²SCAN, and a calculation can end in one that is up to 0.1 eV per atom above the lowest, with another gap and another ranking of the magnetic orders.", "The ground state's moments on neptunium and plutonium are the spins alone, without the orbital moments that spin–orbit coupling brings. The real moments on neptunium and plutonium, and their order, may be quite different, or they may vanish.", "r²SCAN puts the filled 5f levels of neptunium and plutonium too high and the empty ones too low, so the real gap may be much wider than r²SCAN's.", "The ground state's two gaps alone don't show whether spin–orbit coupling has inverted the bands.", "With spin–orbit coupling a gap in r²SCAN+rVV10 is usually too narrow, unless the bands are inverted, so it needn't be nearer the real one than the gap without.", "r²SCAN+rVV10 can choose the wrong magnetic order, or give one to a crystal that really has none."], "caution": "Some of these results are doubtful; see the notes after them.", "values": {"electron_mass_mₑ": 4.1, "electron_masses_by_direction_mₑ": {"in the ab plane": 2.7, "along c": "over 50"}, "electron_density_of_states_mass_mₑ": 5.0, "effective_density_of_conduction_states_at_300_K_per_cm3": 2.8e+20, "conduction_bottom_at": "zone-boundary point k = (0.5, 0, 0.5)", "distance_to_the_next_conduction_band_of_its_spin_eV": 0.02, "distance_to_the_conduction_bottom_of_the_other_spin_eV": 0.35, "hole_mass_mₑ": 11, "hole_masses_by_direction_mₑ": {"in the ab plane": 7.6, "along c": "over 50"}, "hole_density_of_states_mass_mₑ": 8.5, "effective_density_of_valence_states_at_300_K_per_cm3": 6.2e+20, "valence_top_at": "zone-boundary point k = (0, 0, 1.5)", "distance_to_the_next_valence_band_of_its_spin_eV": 0.0, "distance_to_the_valence_top_of_the_other_spin_eV": 0.07}, "structure": {"cell": {"a": 8.143, "c": 19.451}, "sites": [["Na", "9d", 0.5, 0, 0.5], ["Np", "3a", 0, 0, 0], ["Pu", "9e", 0.5, 0, 0], ["S", "6c", 0, 0, 0.2556], ["S", "18h", 0.1613, 0.8387, 0.0752]], "relaxed_in": "r²SCAN+rVV10", "starting_structure": "a calculated one from the Alexandria database"}, "ground_state": {"method": "r²SCAN+rVV10", "program": "dft", "energy_above_hull_meV_per_atom": 39, "magnetic_order": "ferrimagnetic", "kind_of_order_is_decided_in_this_method": false}, "notes_on_the_results": {"notes": ["Spin–orbit coupling, which is left out, takes much of r²SCAN+rVV10's gap, so the real masses may be far from these, and even several times lighter.", "Electrons, whose edge lies at the zone-boundary point k = (0.5, 0, 0.5): 2.74 mₑ in the ab plane and 160 along c, with a harmonic mean of 4.07. Their density-of-states mass, that of one band with both spins which would hold as many carriers as all their valleys do, is 5.05 mₑ. At the edge's own wavevector, the next band of its spin lies 0.30 eV higher. Among the states within 0.1 eV of the edge, that vertical distance falls to about 0.02 eV. The other spin's edge lies about 0.35 eV higher.", "Holes, whose edge lies at the zone-boundary point k = (0, 0, 1.5): 7.64 mₑ in the ab plane and 55 along c, with a harmonic mean of 10.7. Their density-of-states mass, that of one band with both spins which would hold as many carriers as all their valleys do, is 8.45 mₑ. At the edge's own wavevector, the next band of its spin lies 0.03 eV lower. Among the states within 0.1 eV of the edge, that vertical distance falls to zero. The other spin's edge lies about 0.07 eV lower.", "HSE06 puts the valence top at Γ, so the holes' masses may differ from these.", "The gap of these bands, 0.56 eV, is well under HSE06's, 2.00, so their edges may be other states than the real ones, or have other shapes.", "The remaining notes are on the crystal's structure and ground state.", "The magnetic order is undecided, since the lowest states are too close to rank with confidence."], "on_the_method": {"known_error": "We have no test on magnets or on bands as narrow as its electrons' and holes', whose masses depend strongly on the functional, and whose real carriers often hop as small polarons."}}, "run_times": {"this_property": ["r²SCAN+rVV10 single point with band energies, 6 runs (15 atoms, 120 k-points, spin-polarised): from 2.3 min (bands at 39 k-points) to 7.4 min (bands at 320 k-points) on 16 vCPUs (Intel Xeon), summing to 27 min.", "BoltzTraP2, band interpolation and Boltzmann transport (15 atoms, 17 bands, 677 irreducible k-points): 21 s on 4 vCPUs (AMD EPYC).", "Together these used 7.3 vCPU-hours."]}}